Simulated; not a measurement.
{"formula": "HoPO4", "space_group": "I4_1/amd", "property": "the electronic and static permittivities, Born charges and optical vibrations at Γ", "method": {"name": "the dielectric response, starting from the crystal as relaxed in revPBE+D3", "program": "our DFT code", "run_in": "revPBE+D3", "as_run": ["Our DFT code calculated the response to a field and the vibrations at Γ by perturbation theory in revPBE+D3, for the relaxed crystal."], "by_quantity": ["birefringence: revPBE+D3, of the electrons alone, at long wavelengths; in size", "refractive index: revPBE+D3, of the electrons alone, at long wavelengths"], "in_general": "Perturbation theory gives the electronic permittivity and, except in most magnets, the Born charges. Where it can't take the ground state's functional, another stands in. Harmonic vibrations give the ions' part. Against measurements, r²SCAN's electronic permittivity was typically 5% off (HSE06's 2%), at worst 31% high or 66% low, and the top frequency 3%. Across 120 crystals, r²SCAN's static permittivity was typically 4% off below 20, and 21% above. Our DFT code gives the electrons' response and force constants. A repeat uses VASP. Our own scripts take slopes where runs give only forces or Berry phases, impose symmetry and sum rules, find the modes, and apply Gonze and Lee's formulas.", "caveats": ["Our PAW files hold the 4f electrons of Ho in the core, as those of a trivalent ion, so its 4f moments and levels are left out unless a method treats that shell by name."]}, "notes": ["Our DFT code calculated the response to a field and the vibrations at Γ by perturbation theory in revPBE+D3, for the relaxed crystal."], "values": {"electronic_permittivity": 3.28, "static_permittivity": 9.1, "refractive_index": 1.812, "birefringence": 0.106, "lowest_optical_vibration_at_Γ_in_cm⁻¹": 101, "highest_vibration_at_Γ_without_the_longitudinal_shift_in_cm⁻¹": 1032, "highest_vibration_at_Γ_with_the_longitudinal_shift_in_cm⁻¹": 1155}, "structure": {"origin_choice": 2, "cell": {"a": 6.881, "c": 6.03}, "sites": [["Ho", "4a", 0, 0.75, 0.125], ["P", "4b", 0, 0.25, 0.375], ["O", "16h", 0, 0.0737, 0.2142]], "relaxed_in": "revPBE+D3", "starting_structure": "a measured one from the Crystallography Open Database"}, "notes_on_the_results": {"notes": ["Electronic permittivity ε∞, with the ions held: 3.15 in the plane of a and b and 3.54 along c, with a mean of 3.28. Well below the gap and above the vibrations, the mean gives a refractive index of 1.812, and the birefringence is 0.106, with the higher index for a field along c.", "Born charges in e, as means over directions: Ho +3.98, P +3.71 (principal values +3.36, +3.36 and +4.41), O −1.92 (principal values −2.96, −1.79 and −1.02).", "Static permittivity, with the ions free and the cell held: 8.63 in the plane of a and b and 10.0 along c, with a mean of 9.10. Of the 5.82 that the ions add to the mean, 2.76 comes from the vibration at 194 cm⁻¹ (kinetic energy 50% O, 34% Ho and 16% P), 1.76 from that at 256 cm⁻¹ (55% O and 35% Ho) and 0.56 from that at 962 cm⁻¹ (59% O and 41% P). The polar vibrations' mean frequency, weighted by what each adds and taken over inverse squares, is 237 cm⁻¹.", "Optical vibrations at Γ, without the longitudinal shift, run from 101 to 1032 cm⁻¹, and number 33. The lowest one's kinetic energy is 100% O, and the highest one's 61% O and 39% P. With the field that a long polar wave brings, the highest frequency in any direction is 1155 cm⁻¹, and that vibration's kinetic energy is 53% O and 47% P."]}, "run_times": {"this_calculation": ["Our DFT code, revPBE+D3 DFPT Γ-point phonons, permittivity and Born charges with their ground state (12 atoms, 4×4×4 k-mesh): 2.8 min on 4 vCPUs (Intel Xeon)."]}}